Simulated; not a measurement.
{"formula": "Ti2CS", "space_group": "P6_3/mmc", "property": "sound speeds, the Debye temperature, and rough estimates of the thermal conductivity", "method": {"name": "Christoffel's equation for sound, starting from the crystal as relaxed in RPBE", "program": "dft", "run_in": "RPBE", "by_quantity": ["Debye temperature, longitudinal speed of sound, transverse speed of sound: RPBE, from the elastic constants"], "in_general": "The elastic constants, from strained cells in the ground state's own method, give the speeds and the Debye temperature. Cahill's model gives the conductivity of a glass, and Slack's formula a rough one for the crystal, with no scattering calculated and the anharmonicity guessed from Poisson's ratio. In our test on 51 measured crystals, with r²SCAN's elastic constants, Slack's was typically off by a factor of 2.6, either way. The ground state's own program gives the stresses. Our own scripts fit the elastic constants to them, and apply the published formulas."}, "values": {"longitudinal_sound_speed_of_a_polycrystal_in_km/s": 8.61, "shear_sound_speed_of_a_polycrystal_in_km/s": 5.27, "Debye_mean_of_the_sound_speeds_in_km/s": 5.81, "highest_sound_speed_in_any_direction_in_km/s": 8.86, "lowest_sound_speed_in_any_direction_in_km/s": 4.98, "acoustic_impedance_of_a_polycrystal_in_MRayl": 39.1, "Debye_temperature_from_the_elastic_constants_in_K": 740, "least_lattice_thermal_conductivity_at_300_K_by_Cahill's_model_in_W/(m_K)": 1.42, "lattice_thermal_conductivity_at_300_K_by_Slack's_formula_in_W/(m_K)": null}, "structure": {"cell": {"a": 3.227, "c": 11.338}, "sites": [["Ti", "4f", "1/3", "2/3", 0.5988], ["C", "2a", 0, 0, 0], ["S", "2c", "1/3", "2/3", 0.25]], "relaxed_in": "RPBE", "starting_structure": "a measured one from the Crystallography Open Database"}, "notes_on_the_results": {"notes": ["Sound, from the elastic constants by the DFT code's RPBE: in a polycrystal 8.61 km/s lengthwise and 5.27 in shear, from a bulk modulus of 168 GPa, a shear modulus of 126 GPa and a density of 4.54 g/cm³. Its acoustic impedance is 39.1 MRayl.", "The three waves' speeds in km/s are 8.32, 5.68 and 4.98 along a; 8.60, 5.68 and 5.68 along c. Over all directions they range from 4.98 to 8.86.", "Debye temperature: 740 K, from a mean speed of 5.81 km/s, which is over the single crystal's directions and weights the slowest waves most.", "Cahill's model gives 1.42 W/(m K) at 300 K for the conductivity that its lattice would have as a glass, which is roughly the least that it could have.", "In RPBE it is a metal, whose electrons carry and scatter heat, so Slack's estimate is left out."]}, "run_times": {"this_calculation": ["RPBE relaxation in a fixed cell for the elastic constants, 4 runs (8 atoms, 2,646 k-points): from 6 s (3 steps) to 78 s (5 steps) on 16 vCPUs, summing to 2.3 min."]}}